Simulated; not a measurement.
{"formula": "ErPd2In", "space_group": "Fm-3m", "property": "optical response and colour of a metal", "method": {"name": "r²SCAN", "program": "our DFT code", "known_error": "In our tests on 21 metals, its reflectance near 633 nm missed the measured one by 4 percentage points in the median, but by 19 to 28 in copper, TiN and AuAl₂, and in an earlier test by 38 in VN."}, "notes": ["The spectrum is that of independent particles, without local fields or spin–orbit coupling. The free electrons' damping isn't calculated, but taken as 0.1 eV. The transitions between bands are smeared by 0.1 eV, and their lifetimes, which would smooth peaks and dips, are left out.", "A reflectance is a flat surface's at normal incidence, and the colour is that of its mirror reflection in daylight. They and ε are means over polarisations. The film is free-standing and has that mean ε, and the sunlight is AM1.5G. The sphere is far smaller than the wavelength, and a value for a range is a mean over photon energy. The dip is the lowest clear local minimum from 390 to 750 nm, and its place is only rough.", "The 4f electrons of Er are held in the core, so every transition from or to them is missing.", "The lowest plasmon is taken as the first energy at which ε₁ rises through zero with an ε₂ under 2, or under 5 if that zero is sharp. The strongest peak of energy loss can lie far higher. Over 8 eV ε₁ often grazes zero, so the plasmon can be many eV wide, and another zero could have counted. Its energy hasn't been tested against measurement.", "The remaining notes are on the crystal's structure and ground state.", "Er is calculated as trivalent, with its 4f electrons held in the core, so their moment and levels are left out. Its PAW file is pslibrary's, regenerated with an added f projector that was set by agreement with VASP."], "caution": "The crystal's structure or ground state is in some doubt; see the notes after the results.", "structure": {"cell": {"a": 6.697}, "sites": [["Er", "4a", 0, 0, 0], ["Pd", "8c", 0.25, 0.25, 0.25], ["In", "4b", 0.5, 0.5, 0.5]], "relaxed_in": "r²SCAN", "starting_structure": "a measured one from the Crystallography Open Database"}, "values": {"unscreened_plasma_energy_of_free_electrons_eV": 6.1, "lowest_plasmon_eV": 12.26, "interband_onset_eV": null, "reflectance_percent": {"450 nm": 21, "550 nm": 54, "633 nm": 72, "650 nm": 76}, "permittivity_at_633_nm": {"ε1": -7.9, "ε2": 4.8}, "dip_in_reflectance": {"wavelength_nm": 440, "reflectance_percent": 21}, "interband_ε2": {"0.5 eV": 60, "0.75 eV": 41, "1 eV": 34, "1.25 eV": 18, "1.5 eV": 8.7, "2 eV": 4.3, "3 eV": 5.1, "5 eV": 8.4}, "plasmonic_quality_−ε1/ε2_at_633_nm": 1.6, "colour_CIELAB": {"L*": 79, "a*": 4, "b*": 38, "C*": 38}, "sunlight_absorbed_by_an_opaque_piece_percent": 32, "daylight_through_a_10_nm_film_percent": 59, "absorption_of_a_small_sphere_in_water_um2_per_um3": {"400 to 700 nm": 34, "700 to 1350 nm": 3.2}, "mean_interband_ε2_from_800_to_2500_nm": 30}, "ground_state": {"method": "r²SCAN", "program": "our DFT code", "energy_above_hull_meV_per_atom": 0, "magnetic_order_without_4f_moments": "none"}, "notes_on_the_results": {"notes": ["The mean ε₁ first rises through zero at 2.62 eV, but with an ε₂ of 3.8 that is too damped to count as a plasmon. With such a loss a zero counts only if its width is under a fifth of its energy, and this one's width is 0.65 eV. The lowest zero that is sharp, or has little loss, is the plasmon at 12.26 eV.", "Up to 8 eV, the mean ε₂ of the transitions between bands has a local peak of 11 at 3.6 eV. It is already over 1 at 0.3 eV, the lowest energy that is looked at, so no onset is given. A clear window, in which it stays under 1 just above the plasmon, is looked for only where the plasmon lies under 5 eV.", "Between 0.5 and 5 eV, a small sphere of it in water absorbs with its most prominent peak at 2.37 eV, where its cross-section for each volume is 55 μm² per μm³ and ε is −2.6 + 4.4i. The sphere's plasmon needs ε₁ near −3.5 and a small ε₂.", "The remaining notes are on the crystal's structure and ground state.", "Learned potentials relaxed some other structures of this formula and put them higher, and DFT didn't calculate them, so one may still be lower."]}, "run_times": {"this_property": ["Our DFT code, r²SCAN single point with independent-particle optics (4 atoms, 9×9×9 k-mesh, 38 empty bands): 1.8 min on 4 vCPUs (AMD EPYC)."]}}